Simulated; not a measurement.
{"material": "amorphous Ta₆₂Nb₂₃B₈Pd₇", "nominal_atomic_percent": {"B": 8.0, "Nb": 23.0, "Pd": 7.0, "Ta": 62.0}, "how_its_cells_were_made": "The learned potential PET-MAD-S 1.6 cooled 6 melts of about 100 atoms (starting temperature 4500 K) at 120 K/ps, with its pressure corrected to DFT's, to 45% of their starting temperature, and then to 300 K in a few ps. VASP, in r²SCAN at one k-point, without spin, then relaxed each glass's atoms and volume at 0 K. So fast a quench leaves more disorder than a real glass has, and the composition may really crystallise or unmix.", "cells": 6, "density": {"method": "The volume that VASP's r²SCAN gave after the learned potential's quench.", "known_error": "Against 31 measured amorphous metals it was 3% high on average, and its root-mean-square error in a change was 9%.", "g_per_cm3": 13.6}, "resistivity": {"method": "Calculated by the Kubo–Greenwood formula, in r²SCAN without spin, by our plane-wave PAW DFT code, at 500 eV on a shifted 3×3×3 mesh. The formula's delta function is broadened to a half-width of 0.1 eV at 1/e of its height. The cells' conductivities are averaged over the axes and then over the cells. The structure is VASP's relaxed one, with no thermal motion, so the temperature enters only by the Fermi function. Spin–orbit coupling, localisation beyond the cell, and a real sample's impurities, voids and surfaces are left out.", "known_error": "It narrowly missed our bar on 93 measured amorphous metals with under 40% of Mn, Fe and Co. It was about 10% low on average, and the root-mean-square error of the logarithm was 26% (32% among films), against 53% for one constant. By a split made afterwards, the 71 that are based on transition metals give 21% against 28%, with 83% of clearly different pairs in the right order, where our bar is 85%. All ten that measure over 300 µΩ cm came out at 0.4 to 0.7 of that. Only one of the 93 held nitrogen, and none was a boride or phosphide of an early transition metal.", "numerical_tests": "In tests on other cells, a 4×4×4 mesh moved seven resistivities by −2 to +7%. In PBEsol, 200 atoms moved three glasses' by about 1%, and raised a better conductor's by 19%. Our own sum on VASP's matrix elements agreed within 3% in three cells, in r²SCAN and PBEsol.", "cautions": ["Some of these results are doubtful; see the notes after them."], "at_300_k_microohm_cm": 149.0, "its_standard_error_over_the_cells": 2.0, "by_cell_microohm_cm": {"1": 145.0, "2": 150.0, "3": 152.0, "4": 157.0, "5": 142.0, "6": 149.0}, "at_other_broadenings_microohm_cm": {"0.05 eV": 152.0, "0.2 eV": 146.0, "0.4 eV": 138.0}, "notes_on_the_results": {"cautions": ["In cells 2 and 4, the program found no broadening at which the conductivity is level at 300 K.", "Among the checked alloys that were calculated at 100 to 200 µΩ cm, one constant did as well as this method (22%), so a small difference from another such alloy may not be real."]}}, "thermal_conductivity": {"method": "The electrons' part is from the same Kubo–Greenwood sums, in r²SCAN without spin, by our plane-wave PAW DFT code. The vibrations' part is by the harmonic theory of Allen and Feldman, in r²SCAN without spin, by our plane-wave PAW DFT code. That relaxed the atoms of cells 1 and 2 again, and found the force constants by perturbation theory, at 500 eV and Γ with the levels smeared by 0.2 eV. They were interpolated to 4×4×4 wavevectors, and the theory's delta function was given a standard deviation of 0.45 to 0.46 meV. The structure is frozen at every temperature. Anharmonicity and the long free paths of sound waves are left out.", "known_error": "It failed our check on 17 totals from laboratories, with a root-mean-square error of the logarithm of 44%, against 42% for a guess from one resistivity for all. Without one paper's three Fe–Sn films, whose values are indirect, those are 27 and 39%. By a split made afterwards, the seven non-magnetic ones, all bulk glasses of Zr or Pd, give 9 and 15%, but are too few to judge by. The electrons' part has the resistivity's error. In five non-magnetic glasses the vibrations' part was 0.4 to 0.8 of what the measured total leaves after the Wiedemann–Franz law. Only room temperature was compared.", "total_at_300_k_w_per_m_k": 5.52, "electrons_part_at_300_k_w_per_m_k": 5.01, "their_lorenz_number_v2_per_k2": 2.49e-08, "vibrations_part_at_300_k_w_per_m_k": 0.51, "total_by_temperature_w_per_m_k": {"100 K": 2.06, "150 K": 2.94, "200 K": 3.79, "250 K": 4.65, "300 K": 5.52, "400 K": 7.26, "500 K": 9.02, "600 K": 10.8}}, "thermopower": {"method": "The same Kubo–Greenwood sums, in r²SCAN without spin, by our plane-wave PAW DFT code.", "known_error": "It isn't converged in the mesh or the broadening, and halving or doubling that flipped its sign in about a third of 270 alloys. In three papers' nine glasses, eight of them based on Ca or Ga, its sign was right, and its root-mean-square error was 4 µV/K, against 6 for guessing zero. It didn't follow their changes with composition.", "at_300_k_microvolt_per_k": 1.8, "its_standard_error_over_the_cells": 0.8, "at_other_broadenings_microvolt_per_k": {"0.05 eV": 1.4, "0.2 eV": 2.0}}, "density_of_states": {"method": "Our sums over the same levels, in r²SCAN without spin, by our plane-wave PAW DFT code, each broadened by exp(−x²/s²) with s = 0.15 eV, and counting both spins.", "known_error": "It wasn't checked against measurements. A measured Sommerfeld coefficient is larger than the bare one, by the electrons' coupling to vibrations and spins.", "at_the_fermi_level_per_ev_and_atom": 0.78, "bare_sommerfeld_coefficient_mj_per_k2_and_mole_of_atoms": 1.8, "by_depth_below_the_fermi_level_per_ev_and_atom": {"0.5 eV": 0.97, "1 eV": 1.12, "1.5 eV": 1.2, "2 eV": 1.11, "2.5 eV": 0.89, "3 eV": 0.75, "3.5 eV": 0.76, "4 eV": 0.75, "4.5 eV": 0.81, "5 eV": 0.67, "5.5 eV": 0.3, "6 eV": 0.16, "6.5 eV": 0.11, "7 eV": 0.08, "7.5 eV": 0.02, "8 eV": 0.1}}, "thermodynamics": {"method": "Our harmonic sums over the modes of cells 1 and 2, in r²SCAN without spin, by our plane-wave PAW DFT code, at constant volume and with no part for electrons or spins.", "known_error": "They weren't checked against measurements. They leave out anharmonicity, expansion, the glass transition and the configurational entropy.", "heat_capacity_j_per_g_k": {"100 K": 0.119, "150 K": 0.143, "200 K": 0.154, "250 K": 0.16, "300 K": 0.164, "400 K": 0.169, "500 K": 0.171, "600 K": 0.173}, "vibrational_entropy_at_300_k_j_per_k_and_mole_of_atoms": 36.6, "zero_point_energy_mev_per_atom": 30.3}, "run_times": ["r²SCAN ground state and Kubo–Greenwood sums in our DFT code, 6 runs (99 to 101 atoms): 357 to 391 s each on 16 vCPUs (AMD EPYC).", "r²SCAN relaxation, perturbation theory and Allen–Feldman sums in our DFT code, 2 runs (99 to 101 atoms): 702 to 802 s each on 16 vCPUs (AMD EPYC)."]}